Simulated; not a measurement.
{"formula": "Ru5Si3", "space_group": "Pbam", "property": "dilute substitutional solute", "of": {"solute": "B", "on_the_site_of": "Si"}, "method": {"name": "r²SCAN supercell, relaxed in a fixed cell and corrected for its strain", "program": "dft", "known_error": "In pure non-magnetic metals, plain r²SCAN missed 22 measured heats of solution by 0.13 eV on average and up to 0.5, 32 changes of volume by 0.6 Å³ and up to 3.8, with transition metals' the worst, and 18 bindings with a vacancy by 0.07 eV and up to 0.2, and all three heats at saturation were 0.3 to 0.7 eV too high; no compound was checked."}, "notes": ["One atom of B took the place of one of Si in a supercell of 64 atoms that repeats every 9.6 Å, and the atoms were relaxed in the fixed cell. Each of two unlike sites was calculated.", "An element's sites are numbered in the order in which the structure lists them."], "caution": "The crystal's structure or ground state is in some doubt; see the notes after the results.", "values": {"replaces": "Si", "site": ["Si", "2c", 0, 0.5, 0], "heat_of_solution_from_its_element_eV": 0.03, "chemical_potential_of_the_replaced_atom_for_that_heat_from_its_element_eV": -1.32, "heat_of_solution_at_saturation_eV": 0.74, "change_of_volume_Å3_per_solute_atom": -3.4}, "structure": {"cell": {"a": 5.234, "b": 9.784, "c": 4.018}, "sites": [["Ru", "2a", 0, 0, 0], ["Ru", "4g", 0.1579, 0.2731, 0], ["Ru", "4h", 0.1654, 0.6094, 0.5], ["Si", "2c", 0, 0.5, 0], ["Si", "4h", 0.1302, 0.8636, 0.5]], "relaxed_in": "r²SCAN", "starting_structure": "a calculated one from the Materials Project"}, "ground_state": {"method": "r²SCAN", "program": "dft", "energy_above_hull_meV_per_atom": 38, "magnetic_order": "none"}, "notes_on_the_results": {"notes": ["Its heat of solution on Si1 is 0.03 eV, counted from α-rhombohedral B (space group R-3m). By these energies the host lies above a mixture of other phases, and so can't grow in equilibrium. The conditions that those would set stand in for its growth, with a chemical potential, counted from the element at 0 K, of −1.32 eV for Si. The heat would be 0.73 eV on Si2. At saturation the heat on Si1 is 0.74 eV, with chemical potentials, counted from the elements at 0 K, of −0.71 eV for B and −1.32 eV for Si, in equilibrium with solid RuSi from the Materials Project and solid RuB (structure by analogy). That heat depends on how stable solid RuB really is, for which only a predicted structure was used. The higher the heat at saturation, the less dissolves there. The other elements' sites weren't calculated, and may be cheaper. The host lies 38 meV per atom above its competing phases of other formulas, and is taken as level with them for the chemical potentials, which is a convention: setting them by the host and some of those phases could move a heat by many times that much.", "With the B on Si1, relaxing moves the nearest atoms: 8 Ru by between 0.38 Å inwards and 0.21 Å outwards. The B ends 0.41 Å off the site, and as nearest neighbours has 9 Ru at 2.16 to 3.23 Å and 2 Si at 2.88 Å. By the cell's stress and the host's bulk modulus, each atom of B would shrink the crystal by 3.4 Å³, or 26% of a mean atom's volume. This state has no moments, and no run started with one on the solute.", "On Si2 the B would change the volume by −2.1 Å³, ends 0.69 Å off the site, and has 6 Ru at 2.14 to 2.36 Å.", "No site between the atoms was calculated, and B usually prefers one in a metal. Each cell was relaxed again after the B had been pushed 0.3 Å off its place, so that no symmetry could hold it. That lowered the cell's energy by 0.13 eV for the lone B on Si1, and the results above are for that form. A lower form may still have been missed. Zero-point motion and the entropy of vibrations are left out.", "The remaining notes are on the crystal's structure and ground state.", "Learned potentials relaxed some other structures of this formula and put them higher, and DFT didn't calculate them, so one may still be lower."]}, "run_times": {"this_property": ["Choice of a supercell: 2 s on 16 vCPUs (AMD EPYC).", "r²SCAN single point (16 atoms, 720 k-points): 15 s on 16 vCPUs (AMD EPYC).", "r²SCAN single point, 8 runs: from 11 s (16 atoms, 720 k-points) to 3.5 min (64 atoms, 180 k-points) on 16 vCPUs (AMD EPYC), summing to 13 min.", "r²SCAN relaxation in a fixed cell, 7 runs (64 atoms, 3×3×3 k-mesh): from 36 s (5 steps) to 2.2 min (8 steps) on 16 vCPUs (AMD EPYC), summing to 8.1 min.", "Together these used 5.6 vCPU-hours.", "Its runs, timed or not, include those on the perfect crystal, but not any shared ones behind its elements' energies and its competing phases."]}}